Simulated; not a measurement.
{"material": "TiAl(101) on Mg-ended KMgF₃(001) (cubic perovskite structure)", "family": "metal films on oxides and halides", "design": {"metal": "TiAl(101)", "substrate": "KMgF3(001):Mg"}, "interface": "TiAl(101) on Mg-ended KMgF₃(001) (cubic perovskite structure)", "metal_structure": "L1₀", "model": "A clean film on a clean face, at 0 K. It is strained to a common cell with at least six of its atoms to a layer, and never to a smaller one or a multiple of that, even where the two lattices match, so it usually meets the face at many different sites. The work of adhesion is the work to part them, or twice the metal's surface energy if that is less. The contact angle follows from it by the Young–Dupré equation.", "method": "r²SCAN+rVV10 with PAW at 450 eV, in the DFT code. The learned potential PET-MAD searched for the face's reconstruction and the film's placing, and DFT relaxed the lowest that it found, with the ceramic's lower half held and the film's outer layers rigid. There is no dipole correction. Each material's crystal and surface energy, and an insulator's band edges, were calculated once beforehand, and aren't among this design's timed runs.", "check_against_measurements": {"summary": "The work of adhesion was compared with published wetting, mostly read at second hand (Harding 1970, Ogino 1973, Li 1992, Gladkikh 2015, and others). Nearly all is of liquid drops, whose works were divided by 0.78, the median ratio of the liquids' measured tensions to the calculated surface energies. On 46 pairs, changes were 0.73 J/m² off, against 0.84 for predicting none, but changes of substrate alone were no better than predicting none, and Fe, Co and Ni on silica came out about 1 J/m² too low. So the least change is supported only for a change of metal. A single contact angle, fitted to all pairs, does better, at 0.60. Pairs that reacted in the laboratory were left out, though some are allowed here, such as Ti on MgO. The angle was not scored, and the height and the barrier are unchecked. Three pairs that were found later, on Y₂O₃ and BaTiO₃, were missed by 0.4 to 0.6 J/m², and leave those figures nearly as they are. Only 16 of the listed crystals were compared, so the rest are unchecked, as are films of Sb, Bi and compounds.", "properties": {"work of adhesion": {"bar": "missed, with an error in a change of 0.73 J/m² where at most 0.45 was allowed, and 73% of signs right where 80% were needed", "least_change_taken_as_resolved": "0.8 J/m²"}}, "failed": {"a work of adhesion's change between two substrates": "an error in a change of 0.68 J/m², against a bar of 0.45 and 0.60 for predicting no change"}}, "known_limit": "The work to part is the strained film's, while the metal's surface energy is the unstrained one. The contact angle, the cap on the work of adhesion and any interface energy therefore mix the two, and may be biased where the strain changes the film's area by over 5%, as it does in this cell. The size of that bias wasn't calculated.", "warnings": ["This face's ending names its highest atoms, or an ionic crystal's highest cation, which needn't make up its whole outer plane.", "The film is perfectly ordered, and none of its elements is let gather at a face. Its contact angle is only formal."], "work_of_adhesion_J_per_m2": 0.6, "work_to_part_J_per_m2": 0.6, "work_to_part_before_sides_relax_J_per_m2": 1.31, "work_to_part_by_PET_MAD_J_per_m2": 0.39, "given_back_as_sides_relax_J_per_m2": {"film": 0.28, "ceramic": 0.43}, "contact_angle_degrees": 135, "metal_surface_energy_J_per_m2": 2.05, "ceramic_surface_energy_mean_of_both_faces_J_per_m2": 0.71, "first_layer_above_highest_ceramic_atom_angstrom": 2.3, "first_layer_to_nearest_ceramic_atom": {"Al–K": {"least_angstrom": 4.94, "mean_angstrom": 5.19, "film_atoms": 6, "film_atoms_near_the_least": 4, "near_means_within_angstrom": 0.35}, "Al–F": {"least_angstrom": 3.17, "mean_angstrom": 3.26, "film_atoms": 6, "film_atoms_near_the_least": 6, "near_means_within_angstrom": 0.35}, "Al–Mg": {"least_angstrom": 2.98, "mean_angstrom": 3.25, "film_atoms": 6, "film_atoms_near_the_least": 4, "near_means_within_angstrom": 0.35}, "Ti–K": {"least_angstrom": 4.54, "mean_angstrom": 4.97, "film_atoms": 6, "film_atoms_near_the_least": 4, "near_means_within_angstrom": 0.35}, "Ti–F": {"least_angstrom": 2.08, "mean_angstrom": 2.62, "film_atoms": 6, "film_atoms_near_the_least": 4, "near_means_within_angstrom": 0.35}, "Ti–Mg": {"least_angstrom": 3.19, "mean_angstrom": 3.23, "film_atoms": 6, "film_atoms_near_the_least": 6, "near_means_within_angstrom": 0.35}}, "in_the_top_angstrom_of_a_cell_of_the_bare_face": "2 F and 1 Mg", "area_angstrom2": 78.5, "film_principal_strains": [-0.0114, -0.044], "angle_as_laid_between_film_shortest_in_plane_bond_and_face_shortest_repeat_degrees": 14.0, "k_mesh": [5, 2, 1], "electron_barrier_with_HSE06_edges_eV": 3.52, "ceramic_HSE06_gap_on_its_mesh_eV": 9.72, "barrier_range_over_the_middle_atoms_eV": 0.27, "barrier_definition": "The bulk's HSE06 conduction edge, lined up on the electrostatic potential at the slab's middle atoms, less the slab's r²SCAN+rVV10 Fermi level. The range is the span of those atoms' line-ups. That span is between single sites of a thin, relaxed slab, and isn't the mean's error. In 173 test designs the innermost atoms alone moved the mean by at most about 0.25 eV.", "bulk_HSE06_and_r2SCAN_edges_seconds_on_16_CPUs": 21, "crystals": ["KMgF₃ is indexed in Pm-3m, with a = 3.962 Å, as DFT relaxed it. It started from the Crystallography Open Database's entry 9006966, which PET-MAD relaxed first.", "TiAl is indexed in P4/mmm, with a = 2.806 Å, c = 4.057 Å, as DFT relaxed it. It started from the Materials Project's entry mp-1953, which PET-MAD relaxed first."], "structure_relaxed_by_PET_MAD": {"cell_angstrom": [[3.962, 3.962, 0.0], [-11.886, 7.924, 0.0], [0.0, 0.0, 30.695]], "elements": ["K", "K", "K", "K", "K", "F", "F", "F", "F", "F", "Mg", "Mg", "Mg", "Mg", "Mg", "F", "F", "F", "F", "F", "F", "F", "F", "F", "F", "K", "K", "K", "K", "K", "F", "F", "F", "F", "F", "Mg", "Mg", "Mg", "Mg", "Mg", "F", "F", "F", "F", "F", "F", "F", "F", "F", "F", "K", "K", "K", "K", "K", "F", "F", "F", "F", "F", "Mg", "Mg", "Mg", "Mg", "Mg", "F", "F", "F", "F", "F", "F", "F", "F", "F", "F", "Ti", "Ti", "Ti", "Ti", "Ti", "Ti", "Al", "Al", "Al", "Al", "Al", "Al", "Ti", "Ti", "Ti", "Ti", "Ti", "Ti", "Al", "Al", "Al", "Al", "Al", "Al", "Ti", "Ti", "Ti", "Ti", "Ti", "Ti", "Al", "Al", "Al", "Al", "Al", "Al", "Ti", "Ti", "Ti", "Ti", "Ti", "Ti", "Al", "Al", "Al", "Al", "Al", "Al"], "positions_angstrom": [[-7.924, 7.924, 5.567], [-3.962, 3.962, 5.567], [-3.962, 7.924, 5.567], [-11.886, 7.924, 5.567], [0.0, 3.962, 5.567], [-5.943, 9.905, 5.5], [-1.981, 5.943, 5.5], [-5.943, 5.943, 5.5], [1.981, 1.981, 5.5], [-1.981, 1.981, 5.5], [-5.943, 9.906, 7.466], [-1.981, 5.943, 7.466], [-5.943, 5.943, 7.466], [1.981, 1.981, 7.466], [-1.981, 1.981, 7.466], [-7.924, 9.905, 7.494], [-3.962, 5.943, 7.494], [-7.924, 5.943, 7.494], [0.0, 1.981, 7.494], [0.0, 5.943, 7.494], [-5.943, 7.924, 7.494], [-1.981, 3.962, 7.494], [-5.943, 3.962, 7.494], [-9.905, 7.924, 7.494], [1.981, 3.962, 7.494], [-7.924, 7.924, 9.465], [-3.962, 3.962, 9.465], [-3.962, 7.924, 9.465], [0.0, 0.0, 9.465], [0.0, 3.962, 9.465], [-5.943, 9.905, 9.465], [-1.981, 5.943, 9.465], [-5.943, 5.943, 9.465], [1.981, 1.981, 9.465], [-1.981, 1.981, 9.465], [-5.949, 9.899, 11.425], [-1.984, 5.942, 11.451], [-5.956, 5.918, 11.442], [1.987, 1.99, 11.427], [-1.973, 2.007, 11.441], [-7.925, 9.907, 11.482], [-3.978, 5.932, 11.513], [-7.938, 5.933, 11.472], [0.012, 1.991, 11.475], [0.01, 5.951, 11.514], [-5.962, 7.906, 11.506], [-1.979, 3.975, 11.475], [-5.953, 3.947, 11.483], [-9.906, 7.926, 11.466], [1.994, 3.98, 11.505], [-7.955, 7.91, 13.343], [-3.97, 3.958, 13.449], [-4.009, 7.912, 13.371], [0.034, 0.017, 13.346], [0.043, 3.965, 13.366], [-5.959, 9.921, 13.47], [-1.987, 5.934, 13.509], [-6.046, 5.812, 13.508], [1.999, 1.975, 13.477], [-1.887, 2.111, 13.507], [-5.934, 9.916, 15.443], [-1.996, 5.928, 15.513], [-5.881, 6.031, 15.461], [1.985, 1.988, 15.458], [-2.068, 1.895, 15.457], [-7.894, 9.915, 16.157], [-3.928, 6.154, 15.272], [-7.91, 5.479, 15.749], [-0.028, 2.43, 15.78], [-0.057, 5.707, 15.279], [-6.172, 7.949, 15.23], [-2.39, 3.862, 15.874], [-5.584, 4.041, 15.893], [-9.901, 7.936, 15.251], [2.203, 3.945, 15.226], [-4.059, 8.954, 17.893], [-1.413, 8.219, 18.03], [-6.711, 9.525, 18.33], [-9.274, 10.225, 18.393], [-11.866, 10.832, 17.903], [-10.552, 15.538, 18.044], [-3.378, 6.241, 18.268], [-12.557, 13.515, 18.257], [-5.994, 6.892, 18.266], [-4.732, 11.493, 18.244], [-7.268, 12.223, 18.278], [-9.918, 12.849, 18.254], [-4.863, 5.681, 20.573], [-14.104, 12.977, 20.568], [-3.546, 10.317, 20.52], [-6.191, 10.998, 20.599], [-8.826, 11.647, 20.617], [-11.46, 12.303, 20.517], [-2.881, 7.697, 20.466], [-12.116, 14.96, 20.468], [-5.5, 8.339, 20.518], [-8.162, 9.001, 20.587], [-10.832, 9.688, 20.549], [-9.483, 14.309, 20.471], [-4.393, 7.23, 22.887], [-13.638, 14.494, 22.887], [-7.034, 7.89, 22.887], [-5.714, 12.513, 22.887], [-8.355, 13.173, 22.887], [-10.996, 13.834, 22.887], [-2.412, 9.211, 22.887], [-11.657, 16.475, 22.887], [-5.053, 9.872, 22.887], [-7.695, 10.532, 22.887], [-10.336, 11.192, 22.887], [-12.978, 11.852, 22.887], [-3.966, 8.726, 25.195], [-1.324, 8.066, 25.195], [-6.607, 9.386, 25.195], [-9.248, 10.047, 25.195], [-11.89, 10.707, 25.195], [-10.569, 15.33, 25.195], [-3.305, 6.085, 25.195], [-12.55, 13.348, 25.195], [-5.946, 6.745, 25.195], [-4.626, 11.367, 25.195], [-7.267, 12.028, 25.195], [-9.909, 12.688, 25.195]]}, "structure_relaxed_by_DFT": {"cell_angstrom": [[3.962, 3.962, 0.0], [-11.886, 7.924, 0.0], [0.0, 0.0, 30.695]], "elements": ["K", "K", "K", "K", "K", "F", "F", "F", "F", "F", "Mg", "Mg", "Mg", "Mg", "Mg", "F", "F", "F", "F", "F", "F", "F", "F", "F", "F", "K", "K", "K", "K", "K", "F", "F", "F", "F", "F", "Mg", "Mg", "Mg", "Mg", "Mg", "F", "F", "F", "F", "F", "F", "F", "F", "F", "F", "K", "K", "K", "K", "K", "F", "F", "F", "F", "F", "Mg", "Mg", "Mg", "Mg", "Mg", "F", "F", "F", "F", "F", "F", "F", "F", "F", "F", "Ti", "Ti", "Ti", "Ti", "Ti", "Ti", "Al", "Al", "Al", "Al", "Al", "Al", "Ti", "Ti", "Ti", "Ti", "Ti", "Ti", "Al", "Al", "Al", "Al", "Al", "Al", "Ti", "Ti", "Ti", "Ti", "Ti", "Ti", "Al", "Al", "Al", "Al", "Al", "Al", "Ti", "Ti", "Ti", "Ti", "Ti", "Ti", "Al", "Al", "Al", "Al", "Al", "Al"], "positions_angstrom": [[-7.924, 7.924, 5.567], [-3.962, 3.962, 5.567], [-3.962, 7.924, 5.567], [-11.886, 7.924, 5.567], [0.0, 3.962, 5.567], [-5.943, 9.905, 5.5], [-1.981, 5.943, 5.5], [-5.943, 5.943, 5.5], [1.981, 1.981, 5.5], [-1.981, 1.981, 5.5], [-5.943, 9.906, 7.466], [-1.981, 5.943, 7.466], [-5.943, 5.943, 7.466], [1.981, 1.981, 7.466], [-1.981, 1.981, 7.466], [-7.924, 9.905, 7.494], [-3.962, 5.943, 7.494], [-7.924, 5.943, 7.494], [0.0, 1.981, 7.494], [0.0, 5.943, 7.494], [-5.943, 7.924, 7.494], [-1.981, 3.962, 7.494], [-5.943, 3.962, 7.494], [-9.905, 7.924, 7.494], [1.981, 3.962, 7.494], [-7.924, 7.924, 9.465], [-3.962, 3.962, 9.465], [-3.962, 7.924, 9.465], [0.0, 0.0, 9.465], [0.0, 3.962, 9.465], [-5.943, 9.905, 9.465], [-1.981, 5.943, 9.465], [-5.943, 5.943, 9.465], [1.981, 1.981, 9.465], [-1.981, 1.981, 9.465], [-5.93, 9.905, 11.429], [-1.984, 5.943, 11.461], [-5.953, 5.922, 11.45], [1.968, 1.986, 11.431], [-1.975, 2.004, 11.448], [-7.924, 9.909, 11.482], [-3.975, 5.937, 11.495], [-7.916, 5.931, 11.404], [-0.01, 1.995, 11.404], [0.008, 5.949, 11.496], [-5.949, 7.907, 11.479], [-1.99, 3.977, 11.451], [-5.939, 3.947, 11.455], [-9.904, 7.927, 11.42], [1.985, 3.982, 11.477], [-7.943, 7.946, 13.36], [-3.97, 3.96, 13.464], [-3.999, 7.923, 13.376], [0.02, -0.007, 13.356], [0.031, 3.961, 13.369], [-5.792, 9.93, 13.394], [-1.988, 5.939, 13.481], [-6.044, 5.795, 13.486], [1.826, 1.967, 13.398], [-1.886, 2.136, 13.484], [-6.006, 9.928, 15.35], [-1.989, 5.929, 15.502], [-5.848, 6.045, 15.436], [2.053, 1.981, 15.362], [-2.091, 1.882, 15.431], [-7.914, 9.915, 15.165], [-3.906, 6.1, 15.213], [-7.877, 5.529, 15.773], [-0.059, 2.406, 15.801], [-0.071, 5.768, 15.21], [-6.043, 7.94, 15.152], [-2.355, 3.863, 15.897], [-5.605, 4.04, 15.899], [-9.901, 7.936, 15.198], [2.081, 3.958, 15.141], [-3.999, 8.969, 17.798], [-1.399, 8.217, 18.034], [-6.646, 9.501, 18.46], [-9.325, 10.182, 18.502], [-11.906, 10.781, 17.827], [-10.554, 15.497, 18.058], [-3.364, 6.224, 18.329], [-12.557, 13.486, 18.317], [-5.936, 6.891, 18.296], [-4.692, 11.544, 18.231], [-7.314, 12.116, 18.26], [-9.942, 12.791, 18.284], [-4.857, 5.652, 20.632], [-14.104, 12.947, 20.628], [-3.52, 10.317, 20.534], [-6.167, 11.008, 20.633], [-8.842, 11.616, 20.687], [-11.474, 12.267, 20.569], [-2.866, 7.674, 20.498], [-12.11, 14.931, 20.5], [-5.468, 8.326, 20.568], [-8.143, 8.995, 20.639], [-10.854, 9.658, 20.584], [-9.495, 14.273, 20.489], [-4.374, 7.231, 22.918], [-13.619, 14.495, 22.918], [-7.016, 7.892, 22.918], [-5.695, 12.514, 22.918], [-8.336, 13.175, 22.918], [-10.978, 13.835, 22.918], [-2.393, 9.212, 22.918], [-11.638, 16.476, 22.918], [-5.035, 9.873, 22.918], [-7.676, 10.533, 22.918], [-10.318, 11.194, 22.918], [-12.959, 11.854, 22.918], [-3.947, 8.727, 25.225], [-1.306, 8.067, 25.225], [-6.588, 9.388, 25.225], [-9.23, 10.048, 25.225], [-11.871, 10.708, 25.225], [-10.55, 15.331, 25.225], [-3.287, 6.086, 25.225], [-12.532, 13.35, 25.225], [-5.928, 6.746, 25.225], [-4.607, 11.369, 25.225], [-7.249, 12.029, 25.225], [-9.89, 12.689, 25.225]]}, "notes_on_the_results": {"warnings": ["The ceramic's top, from which the height is taken, is at its highest F, and 0.43 Å above the bare face's. Of the atoms in its outer 1 Å, 4 of 10 F have risen by 0.30 to 0.43 Å, 1 of 5 Mg has risen by 0.14 Å and 6 of 10 F have sunk by 0.26 to 0.33 Å. The rest have kept their heights within 0.1 Å."]}, "run_times": ["search of a film's placings with PET-MAD (123 atoms): 161 s on 16 vCPUs (AMD EPYC).", "r²SCAN+rVV10 relaxation of a slab, 5 runs (48 to 123 atoms): 58 to 1,999 s each on 16 vCPUs (AMD EPYC, Intel Xeon).", "r²SCAN+rVV10 levels of a slab (123 atoms): 66 s on 16 vCPUs (AMD EPYC)."]}